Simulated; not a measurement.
{"formula": "Cs4Pm3YS8", "space_group": "R-3m", "property": "effective masses", "method": {"name": "r²SCAN+rVV10 without spin–orbit coupling or phonons, as the bare bands' conductivity masses, averaged over each edge's carriers at 300 K", "program": "Our DFT code and BoltzTraP2 26.3.1", "known_error": "We have no test with 4f electrons in the core, and in our tests against HSE06 with spin–orbit coupling, r²SCAN's mean masses were 8% off for the electrons of 12 semiconductors and 13% off for the holes of nine, which were mostly too light."}, "notes": ["A carrier's mass is the harmonic mean over directions.", "The distance to the next band is the least at one k-point, among the states within 0.1 eV of the edge.", "Real 4f levels, which are left out, can lie within the gap, and then take the place of a band edge.", "Spin–orbit coupling splits a degenerate valence top, and can make the holes' density-of-states mass lighter.", "The calculated cell is nearly 4 copies of a smaller one. That folds the bands, so the next band can be the same one, brought from another wavevector.", "The remaining notes are on the crystal's structure and ground state.", "Pm is calculated as trivalent, with its 4f electrons held in the core, so their moment and levels are left out. Its PAW file is pslibrary's, regenerated with an added f projector that was set by agreement with VASP.", "The gap in r²SCAN+rVV10 is usually too narrow, but the 4f levels that are left out, above all Pr's and Tb's, can really lie inside a wide gap, and make the real one narrower still."], "structure": {"cell": {"a": 8.293, "c": 24.134}, "sites": [["Cs", "3a", 0, 0, 0], ["Cs", "9e", 0.5, 0, 0], ["Pm", "9d", 0.5, 0, 0.5], ["Y", "3b", 0, 0, 0.5], ["S", "6c", 0, 0, 0.2294], ["S", "18h", 0.1637, 0.8363, 0.5619]], "relaxed_in": "r²SCAN+rVV10", "starting_structure": "a calculated one from the Alexandria database"}, "values": {"electron_mass_mₑ": 0.5, "electron_masses_by_direction_mₑ": {"in the ab plane": 0.46, "along c": 0.59}, "electron_density_of_states_mass_mₑ": 1.2, "effective_density_of_conduction_states_at_300_K_per_cm3": 3.3e+19, "distance_to_the_next_conduction_band_eV": 0.0, "hole_mass_mₑ": 0.99, "hole_masses_by_direction_mₑ": {"in the ab plane": 0.72, "along c": 4.1}, "hole_density_of_states_mass_mₑ": 1.9, "effective_density_of_valence_states_at_300_K_per_cm3": 6.8e+19, "distance_to_the_next_valence_band_eV": 0.0}, "ground_state": {"method": "r²SCAN+rVV10", "program": "our DFT code", "energy_above_hull_meV_per_atom": 5, "magnetic_order_without_4f_moments": "none"}, "notes_on_the_results": {"notes": ["Three bands meet at the conduction bottom, to within 5 meV.", "Two bands meet at the valence top, to within 5 meV."]}, "run_times": {"this_property": ["Our DFT code, r²SCAN+rVV10 single point with band energies, 6 runs (16 atoms, 25 k-points): from 8 s (bands at 17 k-points) to 43 s (bands at 320 k-points) on 16 vCPUs, summing to 2.3 min.", "BoltzTraP2, band interpolation and Boltzmann transport (16 atoms, 10 bands, 591 irreducible k-points): 11 s on 4 vCPUs (Intel Xeon).", "Together these used 38 vCPU-minutes."]}}